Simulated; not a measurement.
{"formula": "TiO2", "space_group": "P4_2/mnm", "property": "point defect", "of": {"defect": "interstitial Ta"}, "method": {"name": "DD-RSH-CAM supercell at one k-point, with the atoms relaxed from where r²SCAN left them after a search in PBEsol, and corrected for its size, with r²SCAN's changes of energy in a larger supercell of 192 atoms", "program": "VASP 6.6.1, with our DFT code for the band gap and the permittivities, and pydefect 0.10.1 for the correction", "known_error": "Only four levels of V to Ni in semiconductors were checked, which were 0.5 eV from measured ones on average and up to 1.2; those tests had no larger supercell, no relaxation in the hybrid and no 4d or 5d guest. This method failed a later check on impurities of many sorts, though it would have passed without the cases in Ge. It missed 6 of 24 measured levels, and we allowed at most a fifth. With each missed one put at a band edge, it was off by 19% of the gap on average, and a guess of mid-gap by 28%. That leaves out 82 more, which it hadn't settled or hadn't been run for. Of the 17 in hosts other than Ge it missed 3, and was off by 14%, against that guess's 25%."}, "notes": ["Charges from +5 to +1 were calculated, in a supercell of 78 atoms whose images lie 9.7 Å apart. There, at one mean-value k-point, away from Γ, VASP relaxed 17 defect structures with PBEsol, and then, with r²SCAN, the best at each charge that the defect held. A relaxation stops, often at its first step in the second functional, once it is predicted to gain under 4 meV more in the first or 8 meV in the second, and that gain is counted. One that runs out of steps may have up to 50 meV left. The size correction (after Kumagai and Oba) uses a static permittivity of over 200.", "Spin–orbit coupling is left out, though it is strong in the 5d shell of Ta, so any level or spin that involves that shell is less sure.", "The remaining notes are on the crystal's structure and ground state.", "A real form can lie above another if it is made at high pressure or temperature. DFT can also misrank two forms, as r²SCAN puts rutile above anatase, and hcp Co above bcc.", "The gap in r²SCAN is typically 20 to 30% too narrow, by our tests."], "caution": "Some of these results are doubtful; see the notes after them.", "values": {"host_band_gap_eV": 4.07, "stable_charges": null, "transition_levels": [{"charges": "+5/+4", "above_valence_band_eV": 3.29, "below_conduction_band_eV": 0.78}, {"charges": "+4/+2", "above_valence_band_eV": null, "below_conduction_band_eV": null}, {"charges": "+2/+1", "above_valence_band_eV": null, "below_conduction_band_eV": null}, {"charges": "+1/0", "above_valence_band_eV": null, "below_conduction_band_eV": null}], "capture_of_a_carrier": {"charge_before": 4, "captures": "hole", "zero_phonon_line_eV": 3.29, "relaxation_energy_eV": 0.97, "mean_phonon_energy_meV": 81, "huang_rhys_factor": 12.0, "classical_barrier_to_nonradiative_capture_eV": 1.38, "emission_peak_if_radiative_eV": 2.32, "emission_width_at_300_K_eV": 0.69}}, "structure": {"cell": {"a": 4.597, "c": 2.954}, "sites": [["Ti", "2a", 0, 0, 0], ["O", "4f", 0.3046, 0.3046, 0]], "relaxed_in": "r²SCAN", "starting_structure": "a measured one from the Crystallography Open Database"}, "ground_state": {"method": "r²SCAN", "program": "our DFT code", "energy_above_hull_meV_per_atom": 14, "magnetic_order": "none"}, "notes_on_the_results": {"notes": ["VASP then relaxed the perfect cell and six of the defect's structures in DD-RSH-CAM, on the same lattice. The perfect cell's atoms moved by up to 0.01 Å, which gained 0.06 eV, and the defect's structures were given the same moves beforehand. The valence-band top is the perfect cell's highest level, moved by r²SCAN's step from its k-point to the true top. The gap of 4.07 eV is DD-RSH-CAM's by our DFT code on r²SCAN's structure, plus the 0.02 eV by which relaxing widened it at the cell's k-point. DD-RSH-CAM's share of exact exchange falls from 100% at short range to 14% at long range, which is the inverse of the crystal's electronic permittivity, and is half way between at 0.3 Å. Where a band edge is made of d levels whose shell isn't full, DD-RSH-CAM's gap can be far too wide: by 1 to 3 eV in the monoxides from MnO to NiO (Liu et al., 2020, J. Phys.: Condens. Matter 32, 015502). In our tests it is 0.7 eV too wide in TiO₂, whose shell is empty, and in LiCoO₂, whose cobalt has no moment, it is 6.5 eV where HSE06 gives 4.2.", "With r²SCAN, VASP also relaxed the states that are stable or nearly so in a larger supercell, of 192 atoms whose images lie 13.0 Å apart, and corrected them likewise. That changed their energies by +0.40 eV at +5 and +0.27 eV at +4. DD-RSH-CAM wasn't run in that cell, and its energies at those charges are given the same changes. A still larger cell might move a level by up to as much again, either way.", "As the Fermi level rises through the gap, the defect's charge seems to go from +5 to +4, then +2, then +1, then 0. (+5/+4) lies 3.29 eV above the valence-band top and 0.78 eV below the conduction-band bottom. (+4/+2) isn't settled: at a charge of +3, a further electron may well be held like the one before it, but this method can't show by how much. Whatever that state's energy, the charges +4 and +2 cross 3.81 eV above the valence-band top and 0.26 eV below the conduction-band bottom. The charge of +2 may not be stable at all, since the state at a charge of +3 may lie lower. (+2/+1) isn't settled: at a charge of +1, a further electron may well be held like the one before it, but this method can't show by how much. (+1/0) isn't settled: at a charge of +1, a further electron may well be held like the one before it, but this method can't show by how much. It isn't known whether the defect can turn negative.", "Counting from the valence-band top, the study from r²SCAN's energies, in HSE06's gap of 3.4 eV, has (+5/+4) at 2.89 eV; (+4/+3) not settled; (+3/+2) not settled; (+2/+1) not settled; (+1/0) not settled. That puts (+5/+4) 0.49 eV below HSE06's conduction-band bottom. That study's energy at a charge of +4 isn't plain r²SCAN's, whose self-interaction tends to spread a carrier. The trapped electron's energy is taken from its orbital, as calculated in the same structure without that carrier. Not all of that study's levels are settled.", "At a charge of +2, with one unpaired electron and 89% of the atoms' spin on three Ti, it has 6 O at 1.91 to 2.04 Å. At a charge of +4, with one unpaired electron and 70% of the atoms' spin on one Ti, it has 6 O at 1.86 to 2.24 Å, and one Ti atom has moved 2.4 Å away from it. At a charge of +5, it has 5 O at 1.84 to 2.09 Å, and one Ti atom has moved 2.4 Å away from it.", "The defect's own relaxation in DD-RSH-CAM gained 0.11 eV at +5, 0.09 eV at +4, 0.11 eV at +3, 0.89 eV at +2 and 0.16 eV at +1. With self-interaction taken out, the study in r²SCAN traps an electron 0.49 eV from the conduction-band bottom, at a charge of +4. Methods can differ by half an eV or more on such a carrier, even on one structure.", "At a charge of +4 the defect can capture a hole from the valence-band top, which frees 3.29 eV. The atoms then move, by 1.6 amu^½ Å in mass-weighted distance, and give 0.97 eV to phonons, so the emission peaks at 2.32 eV. Of that relaxation, 0.35 eV is the correction for the cell's size, mostly for the ions' polarisation beyond it. The motion and its forces are only those within the cell. By the forces that set off that motion, the phonons' mean energy is 81 meV, and so the Huang–Rhys factor is 12. That makes the band 0.66 eV wide at half its height in the cold, and 0.69 eV at 300 K. The two states' parabolas cross 1.4 eV up, which is the classical barrier to capture without light. Any error in DD-RSH-CAM's gap passes into these energies. Stiff modes rule the phonons' mean energy, so the Huang–Rhys factor is a lower bound. This isn't the light of a transition within Ta's own d or f shells, which wasn't calculated. This hybrid's light wasn't checked against measurement.", "Where Ta has a partly filled d or f shell, its levels are less sure, since its starting structures and spins come from semilocal functionals, and a hybrid too can misplace such a shell. At a charge of +5 the correction for the cell's size is 1.0 eV. It takes the charge as a point, and hasn't been tested here at so high a charge, so what rests on that state is less sure than usual.", "These further numbers aren't settled. By DD-RSH-CAM's own states, at +5, +4, +3, +2 and +1, (+2/+1) lies 0.34 eV inside the conduction band, and (+4/+3) lies 0.59 eV inside the conduction band.", "Each charge's spin was chosen at a k-point that splits degenerate levels, and in PBEsol unless another came close there, so a higher one may be the true one. Only its likeliest places were calculated, so a lower one may have been missed. At a charge of +4 and +5 it has pushed one Ti so far that it may have taken that atom's site, and left that atom as the interstitial. The two may then cost less apart. Only the nearest neighbours are listed, so longer bonds may be left out.", "This defect has no settled list of stable charges in HSE06 or DD-RSH-CAM, so the functionals aren't compared on those, or on whether it has donor or acceptor levels. The one level that can be compared is (+5/+4): HSE06 and DD-RSH-CAM put it 89% and 81% of the way up their gaps, and differ by 8% of the gap. Levels that aren't settled in r²SCAN, HSE06 or DD-RSH-CAM are left out of this comparison, and the functionals may differ more on those. These results aren't independent: each hybrid starts from r²SCAN's structures and spins and tries no other charge, and r²SCAN takes HSE06's band edges.", "The remaining notes are on the crystal's structure and ground state.", "The crystal lies 14 meV per atom above another structure of this formula, a measured one (COD 7206075) in space group I4_1/amd."]}, "run_times": {"this_property": ["Our DFT code, r²SCAN DFPT permittivity and Born charges with their ground state (6 atoms, 216 k-points, further k-points of its own for the field's response): 11 s on 4 vCPUs (AMD EPYC).", "Our DFT code, RPA@r²SCAN dielectric matrix at one q-point with its ground state (6 atoms, 8 k-points, 560 empty bands, 150 eV screening cutoff): 6 s on 4 vCPUs (AMD EPYC).", "Our DFT code, DD-RSH-CAM single point (6 atoms, 200 k-points): 11 s on 16 vCPUs (AMD EPYC).", "Our DFT code, DD-RSH-CAM's screened stand-in single point with band energies (6 atoms, 200 k-points, bands at 3 k-points): 23 s on 16 vCPUs (AMD EPYC).", "Our DFT code, r²SCAN single point (6 atoms, 144 k-points): 5 s on 4 vCPUs (AMD EPYC).", "Our DFT code, HSE06 single point with band energies (6 atoms, 200 k-points, bands at 3 k-points): 17 s on 16 vCPUs (AMD EPYC).", "Our DFT code, r²SCAN single point with band energies (6 atoms, 490 k-points, bands at 4 k-points): 9 s on 4 vCPUs (Intel Xeon).", "Our DFT code, r²SCAN DFPT Γ-point phonons, permittivity and Born charges with their ground state (6 atoms, 216 k-points, further k-points of its own for the field's response): 23 s on 4 vCPUs (AMD EPYC).", "Our DFT code, r²SCAN DFPT Γ-point phonons with their ground state (6 atoms, 882 k-points): 14 s on 16 vCPUs (AMD EPYC).", "pydefect, finite-size charge corrections, 39 runs: 2 to 7 s each on 4 vCPUs, summing to 1.8 min.", "Its runs, timed or not, include those on the perfect crystal, and the semilocal search for the defect's structures."]}}